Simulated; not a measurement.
{"formula": "MgCoF6", "space_group": "P-31c", "property": "band gap and magnetic moments under pressure", "method": {"name": "r²SCAN+U (U = 2.3 eV on Co), from cells of slightly less and more volume with the shape and atoms relaxed, at 0 K", "program": "dft", "known_error": "In our tests of r²SCAN on nine mostly stiff crystals without moments, the gap's dE/d ln V was on average 1.0 eV from the measured one and its dE/dP 7 meV per GPa, though a soft crystal's error per GPa can be many times that, and those tests say nothing of a magnet's slopes."}, "notes": ["The remaining notes are on the crystal's structure and ground state.", "In our tests on five chlorides and bromides, the gap in r²SCAN with a U was up to 1.5 eV too narrow. We have tested no fluoride, whose gap may be several eV too narrow.", "r²SCAN+U can choose the wrong magnetic order, or give one to a crystal that really has none."], "caution": "Some of these results are doubtful; see the notes after them.", "structure": {"cell": {"a": 4.778, "c": 8.826}, "sites": [["Mg", "2c", "1/3", "2/3", 0.25], ["Co", "2b", 0, 0, 0], ["F", "12i", 0.0137, 0.3122, 0.1165]], "relaxed_in": "r²SCAN+U (U = 2.3 eV on Co)", "starting_structure": "a calculated one from the Alexandria database"}, "values": {"gap_slope_with_pressure_meV_per_GPa": -17.3, "gap_slope_with_log_volume_eV": 0.87, "least_direct_gap_slope_with_log_volume_eV": 0.89, "log_moment_slope_with_log_volume": 0.21, "hydrostatic_bulk_modulus_GPa": 50.0}, "ground_state": {"method": "r²SCAN+U", "program": "dft", "energy_above_hull_meV_per_atom": 11, "band_gap_eV": 1.92, "magnetic_order": "antiferromagnetic"}, "notes_on_the_results": {"notes": ["With 2% less and more volume (steps of 0.02 in ln V), and the shape and atoms relaxed, in the same magnetic order, the pressure changes by +1.06 and −0.94 GPa, which is a bulk modulus of 50.0 GPa. Each 1% of volume changes a by 0.41% and c by 0.18%.", "The r²SCAN+U gap changes by −18 meV when squeezed and by +17 meV when stretched, so dE/d ln V is 0.87 eV and dE/dP is −17.3 meV per GPa.", "The least direct gap changes by −18 meV when squeezed and by +17 meV when stretched, so its dE/d ln V is 0.89 eV and its dE/dP is −17.8 meV per GPa.", "The integral of the spin density's size, which is 0.16 μB per atom, changes by −0.43% when squeezed and by +0.43% when stretched, so d ln m/d ln V is 0.21.", "A slope of under 1 eV in the volume is within the method's error, so even its sign is unsure.", "The remaining notes are on the crystal's structure and ground state.", "The crystal lies 11 meV per atom above another structure of this formula, one from the Materials Project in space group R-3."]}, "run_times": {"this_property": ["r²SCAN+U relaxation in a fixed cell, 7 runs (32 atoms, 108 k-points, spin-polarised): from 38 s (3 steps) to 65 s (4 steps) on 16 vCPUs (AMD EPYC), summing to 6.0 min.", "r²SCAN+U single point with band energies, 3 runs (32 atoms, 108 k-points, bands at 56 k-points, spin-polarised): 31 to 42 s each on 16 vCPUs (AMD EPYC), summing to 1.8 min.", "Together these used 2.1 vCPU-hours."]}}